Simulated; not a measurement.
{"formula": "Y2MgRh5Ge2", "space_group": "P4/mbm", "property": "Bader charges", "method": {"name": "r²SCAN, with Bader's analysis of the density", "program": "our DFT code", "known_error": "In our tests on over 100 crystals, our DFT code's and VASP's mean charges of an element differed by 0.01 e in the median, and by about 0.3 e at most, in perchlorates, where our DFT code's match a calculation with all the electrons."}, "notes": ["Sites are numbered by element in the order of the structure's list, and are given only where an element's atoms differ by 0.05 e or more.", "A Bader charge is not an oxidation state: in a salt it's usually smaller, and in an alloy it also counts how the atoms share the space.", "Our own script averages the atoms' charges, and gives any maximum of the density on a bond between two like atoms of a non-metal or metalloid to those atoms.", "Electrons between the atoms, as in an electride, count as an atom's unless the density has a maximum there."], "structure": {"cell": {"a": 9.84, "c": 3.514}, "sites": [["Y", "4g", 0.1737, 0.6737, 0], ["Mg", "2a", 0, 0, 0], ["Rh", "2c", 0, 0.5, 0.5], ["Rh", "8j", 0.0681, 0.2123, 0.5], ["Ge", "4g", 0.3748, 0.8748, 0]], "relaxed_in": "r²SCAN", "starting_structure": "a calculated one from the Alexandria database"}, "values": {"mean_charges_e": {"Y": 1.74, "Mg": 1.56, "Rh": -1.04, "Ge": 0.08}, "charges_of_unlike_sites_e": {"Rh1": -0.83, "Rh2": -1.09}, "mean_basin_volumes_Å3": {"Y": 14.3, "Mg": 6.0, "Rh": 21.8, "Ge": 13.3}}, "ground_state": {"method": "r²SCAN", "program": "our DFT code", "energy_above_hull_meV_per_atom": 36, "magnetic_order": "none"}, "run_times": {"this_property": ["Our DFT code, r²SCAN single point with Bader charges (20 atoms, 252 k-points): 22 s on 16 vCPUs (Intel Xeon)."]}}